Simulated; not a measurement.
{"formula": "BaSr3Cu", "space_group": "Pm-3m", "property": "optical response and colour of a metal", "method": {"name": "r²SCAN", "program": "dft", "known_error": "In our tests on 21 metals, its reflectance near 633 nm missed the measured one by 4 percentage points in the median, but by 19 to 28 in copper, TiN and AuAl₂, and in an earlier test by 38 in VN."}, "notes": ["The spectrum is that of independent particles, without local fields or spin–orbit coupling. The free electrons' damping isn't calculated, but taken as 0.1 eV. The transitions between bands are smeared by 0.1 eV, and their lifetimes, which would smooth peaks and dips, are left out.", "A reflectance is a flat surface's at normal incidence, and the colour is that of its mirror reflection in daylight. They and ε are means over polarisations. The film is free-standing and has that mean ε, and the sunlight is AM1.5G. The sphere is far smaller than the wavelength, and a value for a range is a mean over photon energy. The dip is the lowest clear local minimum from 390 to 750 nm, and its place is only rough.", "r²SCAN puts the filled d bands of Cu too high, so any transitions from them begin too low, in a true metal by some tenths of an eV.", "The lowest plasmon is taken as the first energy at which ε₁ rises through zero with an ε₂ under 2, or under 5 if that zero is sharp. The strongest peak of energy loss can lie far higher."], "structure": {"cell": {"a": 6.213}, "sites": [["Ba", "1a", 0, 0, 0], ["Sr", "3c", 0, 0.5, 0.5], ["Cu", "1b", 0.5, 0.5, 0.5]], "relaxed_in": "r²SCAN", "starting_structure": "a calculated one from the Alexandria database"}, "values": {"unscreened_plasma_energy_of_free_electrons_eV": 2.45, "lowest_plasmon_eV": 6.87, "interband_onset_eV": null, "reflectance_percent": {"450 nm": 44, "550 nm": 70, "633 nm": 64, "650 nm": 62}, "permittivity_at_633_nm": {"ε1": -7.8, "ε2": 9.1}, "dip_in_reflectance": {"wavelength_nm": 470, "reflectance_percent": 42}, "interband_ε2": {"0.5 eV": 49, "0.75 eV": 45, "1 eV": 23, "1.25 eV": 14, "1.5 eV": 16, "2 eV": 8.5, "3 eV": 4.3, "5 eV": 1.4}, "plasmonic_quality_−ε1/ε2_at_633_nm": 0.86, "colour_CIELAB": {"L*": 85, "a*": -6, "b*": 20, "C*": 20}, "sunlight_absorbed_by_an_opaque_piece_percent": 38, "daylight_through_a_10_nm_film_percent": 55, "absorption_of_a_small_sphere_in_water_um2_per_um3": {"400 to 700 nm": 50, "700 to 1350 nm": 8.5}, "mean_interband_ε2_from_800_to_2500_nm": 28}, "ground_state": {"method": "r²SCAN", "program": "dft", "energy_above_hull_meV_per_atom": 56, "magnetic_order": "none"}, "notes_on_the_results": {"notes": ["With the transitions between bands, the lowest plasmon lies at 6.87 eV, where the mean ε₁ rises through zero and ε₂, with the free electrons' part, is 0.82.", "Up to 8 eV, the mean ε₂ of the transitions between bands has local peaks of 4.8 at 2.8 eV, 2.3 at 4.4 eV and 1.0 at 7.4 eV. It is already over 1 at 0.3 eV, the lowest energy that is looked at, so no onset is given. A clear window, in which it stays under 1 just above the plasmon, is looked for only where the plasmon lies under 5 eV.", "Between 0.5 and 5 eV, a small sphere of it in water absorbs with its most prominent peak at 3.54 eV, where its cross-section for each volume is 171 μm² per μm³ and ε is −2.7 + 1.8i. The sphere's plasmon needs ε₁ near −3.5 and a small ε₂."]}, "run_times": {"this_property": ["r²SCAN single point with independent-particle optics (5 atoms, 256 k-points, 112 bands, k·p interpolation between the k-points): 43 s on 4 vCPUs (Intel Xeon)."]}}